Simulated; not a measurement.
{"formula": "Ca6Ag3Ge5", "space_group": "Cm", "property": "electric field gradients and quadrupole couplings", "method": {"name": "r²SCAN", "program": "dft", "known_error": "In our tests on 74 crystals, 83 quadrupole couplings of various elements lay typically 10% from the measured ones, and within 25% four times in five, though small ones can be far off."}, "notes": ["The gradients are for atoms at rest. Vzz is the tensor's principal value of largest size. A coupling is the size of eQVzz/h, for the isotope's tabulated quadrupole moment Q (Stone, IAEA, INDC(NDS)-0833, 2021). A site's number counts its element's sites in the structure's order."], "caution": "Some of these results are doubtful; see the notes after them.", "values": {"sites": {"Ca1": {"Vzz_1e21_V_per_m2": -0.93, "asymmetry": 0.45, "Vzz_axis": "at 51° to its shortest bond (to Ge)", "isotope": "43Ca", "quadrupole_coupling_size_MHz": 0.917, "highest_NQR_line_MHz": 0.192}, "Ca2": {"Vzz_1e21_V_per_m2": 0.88, "asymmetry": 0.42, "Vzz_axis": "at 64° to its shortest bond (to Ag)", "isotope": "43Ca", "quadrupole_coupling_size_MHz": 0.872, "highest_NQR_line_MHz": 0.183}, "Ca3": {"Vzz_1e21_V_per_m2": 0.95, "asymmetry": 0.11, "Vzz_axis": "at 57° to its shortest bond (to Ag)", "isotope": "43Ca", "quadrupole_coupling_size_MHz": 0.937, "highest_NQR_line_MHz": 0.201}, "Ca4": {"Vzz_1e21_V_per_m2": 0.7, "asymmetry": 0.91, "Vzz_axis": "along a (towards a neighbouring Ge)", "isotope": "43Ca", "quadrupole_coupling_size_MHz": 0.686, "highest_NQR_line_MHz": 0.134}, "Ca5": {"Vzz_1e21_V_per_m2": -1.5, "asymmetry": 0.72, "Vzz_axis": "towards a neighbouring Ge", "isotope": "43Ca", "quadrupole_coupling_size_MHz": 1.48, "highest_NQR_line_MHz": 0.3}, "Ca6": {"Vzz_1e21_V_per_m2": 0.8, "asymmetry": 0.75, "Vzz_axis": "along b", "isotope": "43Ca", "quadrupole_coupling_size_MHz": 0.787, "highest_NQR_line_MHz": 0.159}, "Ag1": {"Vzz_1e21_V_per_m2": 5.04, "asymmetry": 0.64}, "Ag2": {"Vzz_1e21_V_per_m2": 9.84, "asymmetry": 0.86}, "Ag3": {"Vzz_1e21_V_per_m2": 14.2, "asymmetry": 0.22}, "Ge1": {"Vzz_1e21_V_per_m2": 5.8, "asymmetry": 0.28, "isotope": "73Ge", "quadrupole_coupling_size_MHz": 27.5, "highest_NQR_line_MHz": 4.55}, "Ge2": {"Vzz_1e21_V_per_m2": -7.65, "asymmetry": 0.99, "isotope": "73Ge", "quadrupole_coupling_size_MHz": 36.3, "highest_NQR_line_MHz": 5.53}, "Ge3": {"Vzz_1e21_V_per_m2": 8.65, "asymmetry": 0.85, "isotope": "73Ge", "quadrupole_coupling_size_MHz": 41.0, "highest_NQR_line_MHz": 6.42}, "Ge4": {"Vzz_1e21_V_per_m2": 8.97, "asymmetry": 0.63, "isotope": "73Ge", "quadrupole_coupling_size_MHz": 42.5, "highest_NQR_line_MHz": 6.85}, "Ge5": {"Vzz_1e21_V_per_m2": 7.63, "asymmetry": 0.94, "isotope": "73Ge", "quadrupole_coupling_size_MHz": 36.1, "highest_NQR_line_MHz": 5.57}}}, "structure": {"cell": {"a": 10.859, "b": 4.53, "c": 14.351, "beta": 109.88}, "sites": [["Ca", "2a", 0, 0, 0], ["Ca", "2a", 0.064, 0, 0.5397], ["Ca", "2a", 0.1372, 0, 0.3029], ["Ca", "2a", 0.2053, 0, 0.8467], ["Ca", "2a", 0.3414, 0, 0.1498], ["Ca", "2a", 0.8642, 0, 0.6977], ["Ag", "2a", 0.3674, 0, 0.5322], ["Ag", "2a", 0.7206, 0, 0.4649], ["Ag", "2a", 0.8473, 0, 0.3101], ["Ge", "2a", 0.4649, 0, 0.3779], ["Ge", "2a", 0.4987, 0, 0.8494], ["Ge", "2a", 0.5749, 0, 0.6992], ["Ge", "2a", 0.6291, 0, 0.1488], ["Ge", "2a", 0.7089, 0, 0.9992]], "relaxed_in": "r²SCAN", "starting_structure": "a calculated one from the Materials Project"}, "ground_state": {"method": "r²SCAN", "program": "dft", "energy_above_hull_meV_per_atom": 0, "magnetic_order": "none"}, "notes_on_the_results": {"notes": ["At Ag1, Ag2, Ag3, Ge1, Ge2, Ge3, Ge4 and Ge5, a coarser mesh of k-points may change the gradient by up to a quarter, or by 0.04 × 10²¹ V/m² where it is small.", "Where the asymmetry is near 1, Vzz's sign and axis say little."]}, "run_times": {"this_property": ["r²SCAN single point with electric field gradients, 2 runs (14 atoms): 17 s (288 k-points) and 58 s (720 k-points) on 16 vCPUs (AMD EPYC)."]}}